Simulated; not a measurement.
{"material": "Ir₂Si on Cd₂SeTe(110)", "family": "metallic compounds on III–V and II–VI semiconductors", "design": {"semiconductor": "Cd2SeTe", "face": "(110)", "contact": "Ir2Si"}, "name": "Ir₂Si on Cd₂SeTe(110)", "semiconductor": "Cd2SeTe", "semiconductor_face": "(110)", "contact": "Ir2Si", "contact_structure": "Co₂Si type", "contact_space_group": "Pnma", "spin": "none, so any magnetic order is left out", "terminating_element": null, "segregated_element": null, "method": "Periodic cells of alternating semiconductor and contact, each with two interfaces and its own orientation of the contact, which takes the strain. The learned potential PET-MAD chose each cell's endings and arrangement. Our DFT code then relaxed all but the semiconductor's middle in r²SCAN (PAW, 480 eV). A barrier joins r²SCAN's Fermi level to the bulk's HSE06 band edges through the electrostatic potential in that middle, with spin–orbit coupling in the valence edge. It and the interface energy are means of the cell's two interfaces. The interface energy is against the bulk semiconductor and the strained contact, whose strain energy is the learned potential's, at the chemical potentials given, which are in the middle of any range that is left free, and against the pure element for any added atoms. That with no reservoir has each cell at the potentials that favour it least, of those that the two crystals allow with the difference between the two mixed elements held as given. A relaxation has settled once its forces are under 0.12 eV/Å and the next step promises under 0.03 eV, or once they are under 0.35 eV/Å and two steps have gained under 0.03 eV.", "check_against_measurements": {"summary": "This method failed its comparison with measurements on such contacts. Against 47 published barriers of cleanly laid contacts on III–V crystals, nearly all pure metals and two on an antimony-covered face, it was 0.30 eV off (root mean square), and 0.19 eV too low on average. The difference between two contacts on one crystal was 0.22 eV off, which is worse than the 0.17 eV of predicting none, though the difference between two semiconductors under one metal did beat that. These compounds, the ordered alloys and interface energies are unchecked. So these values are this method's, and aren't known to be a real contact's.", "properties": {}}, "notes": ["every interface is clean and at 0 K; the search lets the outer 3 to 4 Å of each crystal mix, which for a reactive metal can take up most or all of the contact, as that may be only 11 Å thick", "the search is short and can miss the lowest arrangement, and the barriers have no image lowering or band bending", "the k-mesh is shifted to leave out the zone's centre, so states at a band's very edge aren't sampled; a negative barrier means that the Fermi level lies in the band, and its size is rough", "VASP supplied the band edges' small steps from the k-mesh to the true extrema, and the spin–orbit shift", "the two mixed elements' chemical potentials differ as the energies of formation of CdSe and CdTe do, or as nearly as the contact allows", "Cd₂SeTe is an ordered crystal, which stands for the alloy with equal parts", "a parent compound's calculated gap is 0.2 to 0.4 eV too narrow, so this crystal's is probably narrower than the real alloy's", "the comparison with measurements above has no II–VI crystal; in a separate one, electron barriers on ZnS, ZnTe and CdTe were nearly 0.4 eV too low"], "caution": "Some of these results are doubtful; see the notes after them.", "electron_barrier_eV": 0.03, "hole_barrier_eV": 1.07, "hse06_band_gap_eV": 1.1, "interface_energy_J_per_m2": 1.2, "interface_energy_with_no_reservoir_J_per_m2": 1.44, "values_are": "means over the cells", "cells_without_a_result": 0, "barrier_standard_error_eV": 0.13, "barrier_standard_error_is": "from the difference between a cell's two interfaces", "chemical_potentials_against_the_elements_eV": {"Cd": -0.55, "Se": -0.95, "Te": -0.55, "Ir": -0.37, "Si": -0.74}, "cells": [{"contact_face": "(001)", "contact_strains_percent": [4.2, -2.6], "area_angstrom2": 85.4, "formula": "Cd36Ir69Se18Si40Te18", "electron_barrier_eV": 0.03, "hole_barrier_eV": 1.07, "interface_energy_J_per_m2": 1.05, "depth_of_the_deepest_atom_whose_bonding_differs_from_the_bulks_angstrom": 4.4, "k_mesh": [4, 2, 1], "largest_force_eV_per_angstrom": 0.109, "relaxation_settled": true, "thickest_mixed_layer_angstrom": 0.0, "contact_atoms": 109, "contact_atoms_over_3.6_angstrom_from_the_semiconductors": 86, "structure_from_the_learned_potential": {"lattice_angstrom": [[4.501, 6.324, 0.0], [-9.002, 6.324, 0.0], [-1.356, 1.921, 45.196]], "species": ["Ir", "Ir", "Ir", "Ir", "Ir", "Ir", "Ir", "Ir", "Si", "Si", "Si", "Si", "Ir", "Ir", "Ir", "Ir", "Ir", "Ir", "Si", "Si", "Si", "Si", "Se", "Cd", "Cd", "Cd", "Se", "Se", "Cd", "Te", "Te", "Te", "Cd", "Cd", "Se", "Cd", "Se", "Cd", "Se", "Cd", "Cd", "Te", "Cd", "Te", "Cd", "Te", "Se", "Cd", "Se", "Cd", "Se", "Cd", "Cd", "Te", "Cd", "Te", "Cd", "Te", "Se", "Cd", "Se", "Cd", "Se", "Cd", "Cd", "Te", "Cd", "Te", "Cd", "Te", "Se", "Cd", "Se", "Cd", "Se", "Cd", "Cd", "Cd", "Te", "Cd", "Te", "Te", "Cd", "Cd", "Se", "Se", "Se", "Cd", "Te", "Cd", "Cd", "Te", "Te", "Cd", "Si", "Si", "Si", "Si", "Ir", "Ir", "Ir", "Ir", "Ir", "Ir", "Ir", "Si", "Si", "Si", "Si", "Ir", "Ir", "Ir", "Ir", "Ir", "Ir", "Ir", "Ir", "Si", "Si", "Si", "Si", "Ir", "Ir", "Ir", "Ir", "Ir", "Ir", "Ir", "Ir", "Si", "Si", "Si", "Si", "Ir", "Ir", "Ir", "Ir", "Ir", "Ir", "Ir", "Ir", "Si", "Si", "Si", "Si", "Ir", "Ir", "Ir", "Ir", "Ir", "Ir", "Ir", "Ir", "Si", "Si", "Si", "Si", "Ir", "Ir", "Ir", "Ir", "Ir", "Ir", "Ir", "Ir", "Si", "Si", "Si", "Si", "Ir", "Ir", "Ir", "Ir", "Ir", "Ir", "Ir", "Ir", "Si", "Si", "Si", "Si"], "cartesian_positions_angstrom": [[-4.071, 6.94, -16.082], [-1.855, 10.155, -16.07], [2.7, 6.958, -15.978], [0.436, 3.794, -15.979], [-6.333, 8.563, -15.448], [-1.794, 5.376, -15.257], [-3.992, 11.658, -15.212], [0.555, 8.461, -15.16], [-6.277, 6.022, -14.717], [-4.014, 9.344, -14.712], [-1.785, 2.998, -14.606], [0.496, 6.19, -14.592], [-2.104, 8.001, -14.317], [-4.336, 4.719, -14.319], [2.431, 4.819, -14.171], [0.177, 1.641, -14.147], [-4.796, 7.42, -13.438], [-0.178, 4.312, -13.281], [-6.802, 8.688, -13.158], [-2.798, 6.058, -13.128], [4.157, 5.951, -13.12], [-0.456, 9.144, -13.094], [1.817, 4.172, -11.789], [-1.016, 2.184, -11.707], [-3.457, 8.762, -11.567], [-6.112, 6.523, -11.364], [-1.468, 5.333, -11.396], [-3.844, 11.398, -11.158], [-0.1, 7.698, -10.925], [-2.232, 1.587, -9.301], [-2.296, 8.137, -9.066], [-6.779, 7.94, -8.91], [4.461, 6.237, -8.729], [-4.441, 6.648, -8.159], [-4.401, 4.59, -6.62], [-2.268, 9.668, -6.696], [-4.582, 10.993, -6.655], [2.015, 3.403, -6.63], [-0.03, 4.964, -6.864], [-1.989, 3.243, -6.802], [-4.501, 6.213, -4.5], [-2.25, 7.905, -4.5], [-4.501, 12.537, -4.5], [-6.751, 7.905, -4.5], [0.0, 6.213, -4.5], [2.25, 7.905, -4.5], [-4.501, 4.744, -2.25], [-2.25, 9.598, -2.25], [-4.501, 11.068, -2.25], [2.25, 3.273, -2.25], [0.0, 4.744, -2.25], [-2.25, 3.273, -2.25], [-4.501, 6.213, 0.0], [-2.25, 7.905, 0.0], [-4.501, 12.537, 0.0], [-6.751, 7.905, 0.0], [0.0, 6.213, 0.0], [2.25, 7.905, 0.0], [-4.501, 4.744, 2.25], [-2.25, 9.598, 2.25], [-4.501, 11.068, 2.25], [2.25, 3.273, 2.25], [0.0, 4.744, 2.25], [-2.25, 3.273, 2.25], [-4.501, 6.213, 4.5], [-2.25, 7.905, 4.5], [-4.501, 12.537, 4.5], [-6.751, 7.905, 4.5], [0.0, 6.213, 4.5], [2.25, 7.905, 4.5], [-4.494, 4.718, 6.721], [-2.253, 9.574, 6.759], [-4.506, 11.056, 6.735], [2.23, 3.294, 6.716], [-0.033, 4.74, 6.766], [-2.26, 3.221, 6.784], [-4.456, 6.267, 8.881], [-4.531, 12.569, 8.939], [-6.754, 7.882, 8.927], [-0.022, 6.199, 9.016], [2.208, 7.895, 9.08], [-2.222, 7.957, 9.075], [-2.225, 9.848, 11.155], [2.215, 3.257, 11.147], [-4.429, 4.844, 11.152], [-4.588, 11.106, 11.181], [-0.084, 4.63, 11.238], [-2.377, 3.15, 11.417], [-6.649, 7.792, 13.352], [-4.22, 6.189, 13.49], [-4.06, 12.071, 13.66], [-2.605, 8.7, 13.754], [-1.812, 1.633, 13.815], [0.064, 5.05, 13.825], [-3.133, 4.919, 15.435], [-0.845, 8.022, 15.5], [1.035, 2.022, 15.649], [3.218, 5.073, 15.673], [1.176, 6.686, 15.686], [-1.1, 3.404, 15.732], [-3.692, 10.063, 15.737], [-3.833, 3.044, 16.701], [-1.506, 6.104, 16.714], [-8.409, 6.294, 16.801], [-6.212, 9.39, 16.882], [-6.442, 4.891, 16.971], [-4.222, 8.037, 16.998], [0.442, 4.768, 17.081], [-1.903, 1.674, 17.182], [-4.216, 5.687, 17.505], [-1.913, 8.766, 17.572], [2.601, 5.641, 17.875], [0.347, 2.444, 17.925], [-6.332, 7.144, 18.426], [-4.108, 10.358, 18.46], [0.367, 7.199, 18.472], [-1.871, 4.004, 18.482], [-8.543, 6.357, 19.248], [-4.084, 3.212, 19.173], [-6.304, 9.49, 19.287], [-1.85, 6.369, 19.158], [-6.039, 4.576, 19.413], [-1.611, 1.446, 19.592], [-3.808, 7.741, 19.426], [0.65, 4.634, 19.558], [3.272, 5.151, 20.55], [-1.224, 8.301, 20.531], [0.995, 2.005, 20.565], [-3.472, 5.147, 20.541], [-3.214, 9.707, 20.782], [1.212, 6.585, 20.846], [-5.482, 6.541, 20.762], [-1.033, 3.433, 20.83], [-7.687, 5.738, 21.525], [-3.228, 2.599, 21.574], [-5.438, 8.888, 21.531], [-0.976, 5.758, 21.571], [-5.458, 4.165, 22.268], [-0.942, 0.984, 22.317], [-3.206, 7.329, 22.271], [1.312, 4.164, 22.306], [3.519, 4.97, 23.035], [-1.001, 8.146, 23.009], [1.266, 1.811, 23.038], [-3.251, 4.983, 23.011], [-3.481, 9.896, 23.27], [1.016, 6.738, 23.299], [-5.732, 6.73, 23.268], [-1.233, 3.567, 23.292], [-8.311, 6.168, 24.365], [-3.828, 3.017, 24.347], [-6.063, 9.33, 24.359], [-1.573, 6.174, 24.339], [-6.296, 4.755, 24.608], [-1.815, 1.607, 24.619], [-4.051, 7.924, 24.606], [0.441, 4.766, 24.598], [2.648, 5.578, 25.345], [-1.852, 8.737, 25.336], [0.402, 2.425, 25.344], [-4.097, 5.587, 25.337], [-4.069, 10.311, 26.088], [0.389, 7.178, 26.09], [-6.323, 7.146, 26.085], [-1.861, 4.01, 26.084], [-8.551, 6.343, 26.808], [-4.034, 3.167, 26.859], [-6.308, 9.504, 26.808], [-1.795, 6.338, 26.839], [-6.038, 4.569, 27.08], [-1.578, 1.435, 27.068], [-3.796, 7.742, 27.096], [0.648, 4.615, 27.079], [3.266, 5.159, 28.09], [-1.208, 8.304, 28.176], [0.992, 1.989, 28.096], [-3.462, 5.124, 28.167], [-3.198, 9.705, 28.423], [1.265, 6.563, 28.444], [-5.467, 6.513, 28.412], [-1.003, 3.392, 28.443]]}, "structure_relaxed_in_r2scan": {"lattice_angstrom": [[4.501, 6.324, 0.0], [-9.002, 6.324, 0.0], [-1.346, 1.919, 45.194]], "species": ["Ir", "Ir", "Ir", "Ir", "Ir", "Ir", "Ir", "Ir", "Si", "Si", "Si", "Si", "Ir", "Ir", "Ir", "Ir", "Ir", "Ir", "Si", "Si", "Si", "Si", "Se", "Cd", "Cd", "Cd", "Se", "Se", "Cd", "Te", "Te", "Te", "Cd", "Cd", "Se", "Cd", "Se", "Cd", "Se", "Cd", "Cd", "Te", "Cd", "Te", "Cd", "Te", "Se", "Cd", "Se", "Cd", "Se", "Cd", "Cd", "Te", "Cd", "Te", "Cd", "Te", "Se", "Cd", "Se", "Cd", "Se", "Cd", "Cd", "Te", "Cd", "Te", "Cd", "Te", "Se", "Cd", "Se", "Cd", "Se", "Cd", "Cd", "Cd", "Te", "Cd", "Te", "Te", "Cd", "Cd", "Se", "Se", "Se", "Cd", "Te", "Cd", "Cd", "Te", "Te", "Cd", "Si", "Si", "Si", "Si", "Ir", "Ir", "Ir", "Ir", "Ir", "Ir", "Ir", "Si", "Si", "Si", "Si", "Ir", "Ir", "Ir", "Ir", "Ir", "Ir", "Ir", "Ir", "Si", "Si", "Si", "Si", "Ir", "Ir", "Ir", "Ir", "Ir", "Ir", "Ir", "Ir", "Si", "Si", "Si", "Si", "Ir", "Ir", "Ir", "Ir", "Ir", "Ir", "Ir", "Ir", "Si", "Si", "Si", "Si", "Ir", "Ir", "Ir", "Ir", "Ir", "Ir", "Ir", "Ir", "Si", "Si", "Si", "Si", "Ir", "Ir", "Ir", "Ir", "Ir", "Ir", "Ir", "Ir", "Si", "Si", "Si", "Si", "Ir", "Ir", "Ir", "Ir", "Ir", "Ir", "Ir", "Ir", "Si", "Si", "Si", "Si"], "cartesian_positions_angstrom": [[-4.077, 6.945, -16.108], [-1.846, 10.146, -16.082], [2.69, 6.957, -16.001], [0.418, 3.809, -16.025], [-6.341, 8.579, -15.42], [-1.809, 5.393, -15.256], [-4.016, 11.669, -15.203], [0.513, 8.483, -15.144], [-6.272, 6.026, -14.743], [-4.026, 9.339, -14.726], [-1.792, 2.983, -14.633], [0.488, 6.183, -14.621], [-2.131, 8.013, -14.301], [-4.351, 4.743, -14.297], [2.423, 4.825, -14.185], [0.186, 1.627, -14.179], [-4.804, 7.416, -13.438], [-0.227, 4.303, -13.307], [-6.824, 8.687, -13.154], [-2.779, 6.054, -13.119], [4.135, 5.969, -13.116], [-0.448, 9.149, -13.07], [1.76, 4.152, -11.799], [-1.068, 2.2, -11.736], [-3.387, 8.778, -11.61], [-6.097, 6.469, -11.361], [-1.463, 5.366, -11.368], [-3.879, 11.399, -11.168], [-0.049, 7.731, -10.925], [-2.186, 1.603, -9.263], [-2.283, 8.141, -9.06], [-6.76, 7.912, -8.902], [4.479, 6.219, -8.711], [-4.416, 6.64, -8.154], [-4.393, 4.588, -6.612], [-2.258, 9.667, -6.706], [-4.575, 10.979, -6.633], [2.03, 3.401, -6.639], [-0.014, 4.965, -6.855], [-1.981, 3.256, -6.801], [-4.501, 6.213, -4.5], [-2.25, 7.905, -4.5], [-4.501, 12.537, -4.5], [-6.751, 7.905, -4.5], [0.0, 6.213, -4.5], [2.25, 7.905, -4.5], [-4.501, 4.744, -2.25], [-2.25, 9.598, -2.25], [-4.501, 11.068, -2.25], [2.25, 3.273, -2.25], [0.0, 4.744, -2.25], [-2.25, 3.273, -2.25], [-4.501, 6.213, 0.0], [-2.25, 7.905, 0.0], [-4.501, 12.537, 0.0], [-6.751, 7.905, 0.0], [0.0, 6.213, 0.0], [2.25, 7.905, 0.0], [-4.501, 4.744, 2.25], [-2.25, 9.598, 2.25], [-4.501, 11.068, 2.25], [2.25, 3.273, 2.25], [0.0, 4.744, 2.25], [-2.25, 3.273, 2.25], [-4.501, 6.213, 4.5], [-2.25, 7.905, 4.5], [-4.501, 12.537, 4.5], [-6.751, 7.905, 4.5], [0.0, 6.213, 4.5], [2.25, 7.905, 4.5], [-4.492, 4.719, 6.706], [-2.252, 9.585, 6.765], [-4.507, 11.054, 6.725], [2.225, 3.302, 6.725], [-0.033, 4.747, 6.762], [-2.257, 3.233, 6.79], [-4.458, 6.26, 8.871], [-4.53, 12.555, 8.942], [-6.758, 7.877, 8.917], [-0.017, 6.193, 9.023], [2.214, 7.894, 9.073], [-2.222, 7.953, 9.064], [-2.23, 9.866, 11.136], [2.19, 3.233, 11.16], [-4.429, 4.842, 11.122], [-4.606, 11.078, 11.158], [-0.095, 4.624, 11.231], [-2.402, 3.137, 11.437], [-6.648, 7.713, 13.3], [-4.196, 6.174, 13.475], [-4.052, 12.002, 13.655], [-2.568, 8.709, 13.743], [-1.792, 1.629, 13.817], [0.092, 5.031, 13.837], [-3.116, 4.9, 15.402], [-0.836, 8.022, 15.516], [1.127, 1.985, 15.644], [3.266, 5.049, 15.663], [1.19, 6.69, 15.683], [-1.104, 3.42, 15.732], [-3.648, 10.038, 15.759], [-3.796, 3.021, 16.728], [-1.502, 6.107, 16.719], [-8.393, 6.282, 16.799], [-6.177, 9.377, 16.878], [-6.428, 4.888, 16.986], [-4.205, 8.025, 17.014], [0.438, 4.771, 17.075], [-1.863, 1.656, 17.157], [-4.181, 5.666, 17.5], [-1.872, 8.754, 17.606], [2.604, 5.628, 17.851], [0.385, 2.438, 17.89], [-6.345, 7.149, 18.48], [-4.133, 10.368, 18.504], [0.366, 7.206, 18.502], [-1.891, 4.02, 18.512], [-8.584, 6.375, 19.227], [-4.097, 3.225, 19.154], [-6.342, 9.53, 19.265], [-1.857, 6.374, 19.13], [-6.021, 4.575, 19.418], [-1.588, 1.448, 19.566], [-3.792, 7.727, 19.423], [0.642, 4.632, 19.543], [3.238, 5.172, 20.61], [-1.24, 8.312, 20.554], [0.994, 2.014, 20.593], [-3.477, 5.155, 20.579], [-3.215, 9.712, 20.777], [1.233, 6.582, 20.844], [-5.473, 6.545, 20.771], [-1.016, 3.422, 20.845], [-7.706, 5.748, 21.51], [-3.241, 2.606, 21.558], [-5.454, 8.908, 21.516], [-0.983, 5.77, 21.56], [-5.466, 4.17, 22.285], [-0.95, 1.005, 22.342], [-3.206, 7.333, 22.287], [1.289, 4.166, 22.335], [3.531, 4.966, 23.026], [-0.985, 8.143, 23.005], [1.283, 1.804, 23.022], [-3.242, 4.981, 23.01], [-3.493, 9.903, 23.246], [1.001, 6.747, 23.276], [-5.742, 6.742, 23.232], [-1.259, 3.587, 23.275], [-8.297, 6.166, 24.379], [-3.815, 3.015, 24.377], [-6.057, 9.329, 24.375], [-1.566, 6.178, 24.373], [-6.32, 4.772, 24.612], [-1.834, 1.625, 24.632], [-4.074, 7.944, 24.617], [0.414, 4.784, 24.619], [2.653, 5.585, 25.328], [-1.846, 8.745, 25.326], [0.404, 2.421, 25.324], [-4.104, 5.59, 25.316], [-4.072, 10.303, 26.097], [0.405, 7.168, 26.102], [-6.315, 7.152, 26.1], [-1.851, 4.005, 26.102], [-8.56, 6.353, 26.793], [-4.055, 3.185, 26.835], [-6.329, 9.52, 26.806], [-1.802, 6.348, 26.838], [-6.051, 4.586, 27.057], [-1.581, 1.44, 27.059], [-3.783, 7.732, 27.061], [0.663, 4.61, 27.056], [3.275, 5.175, 28.095], [-1.207, 8.329, 28.171], [0.978, 1.984, 28.102], [-3.479, 5.125, 28.17], [-3.182, 9.692, 28.448], [1.288, 6.542, 28.477], [-5.44, 6.504, 28.451], [-0.978, 3.383, 28.467]]}}, {"contact_face": "(010)", "contact_strains_percent": [4.2, 1.2], "area_angstrom2": 85.4, "formula": "Cd39Ir53Se18Si28Te21", "electron_barrier_eV": 0.03, "hole_barrier_eV": 1.07, "interface_energy_J_per_m2": 1.36, "rough_electron_barriers_at_the_semiconductors_upper_and_lower_faces_from_the_field_in_its_middle_eV": [0.28, -0.22], "k_mesh": [4, 2, 1], "largest_force_eV_per_angstrom": 0.115, "relaxation_settled": true, "thickest_mixed_layer_angstrom": 0.0, "contact_atoms": 81, "contact_atoms_over_3.6_angstrom_from_the_semiconductors": 60, "structure_from_the_learned_potential": {"lattice_angstrom": [[4.501, 6.324, 0.0], [-9.002, 6.324, 0.0], [1.303, 0.897, 42.699]], "species": ["Ir", "Ir", "Ir", "Ir", "Ir", "Ir", "Si", "Si", "Ir", "Ir", "Si", "Si", "Si", "Si", "Si", "Ir", "Ir", "Ir", "Ir", "Ir", "Si", "Ir", "Te", "Te", "Cd", "Cd", "Cd", "Te", "Cd", "Se", "Se", "Cd", "Cd", "Se", "Te", "Te", "Cd", "Te", "Cd", "Cd", "Se", "Cd", "Se", "Cd", "Se", "Cd", "Cd", "Te", "Cd", "Te", "Cd", "Te", "Se", "Cd", "Se", "Cd", "Se", "Cd", "Cd", "Te", "Cd", "Te", "Cd", "Te", "Se", "Cd", "Se", "Cd", "Se", "Cd", "Cd", "Te", "Cd", "Te", "Cd", "Te", "Se", "Cd", "Se", "Cd", "Se", "Cd", "Cd", "Cd", "Cd", "Te", "Te", "Te", "Se", "Se", "Cd", "Cd", "Se", "Cd", "Cd", "Cd", "Cd", "Te", "Te", "Te", "Ir", "Ir", "Ir", "Ir", "Ir", "Ir", "Ir", "Si", "Si", "Si", "Si", "Si", "Ir", "Si", "Si", "Ir", "Ir", "Ir", "Ir", "Ir", "Si", "Ir", "Ir", "Ir", "Ir", "Ir", "Ir", "Ir", "Ir", "Si", "Si", "Si", "Si", "Ir", "Ir", "Ir", "Ir", "Ir", "Ir", "Si", "Si", "Si", "Si", "Ir", "Ir", "Ir", "Ir", "Ir", "Ir", "Ir", "Ir", "Ir", "Ir", "Si", "Si", "Si", "Si", "Ir", "Ir"], "cartesian_positions_angstrom": [[-0.496, 9.058, -17.818], [-4.55, 9.296, -17.723], [-4.181, 5.479, -17.726], [-2.426, 11.062, -17.68], [-0.412, 6.18, -17.58], [0.504, 2.29, -17.541], [-6.398, 7.467, -17.626], [-2.84, 7.524, -17.595], [-2.371, 1.864, -17.54], [3.874, 5.769, -17.518], [1.43, 4.561, -17.493], [-2.031, 4.343, -17.454], [0.099, 7.822, -15.793], [-0.822, 1.276, -15.748], [-5.573, 5.035, -15.742], [-4.898, 7.393, -15.768], [-2.251, 8.921, -15.776], [1.745, 6.166, -15.696], [-6.167, 9.978, -15.71], [-3.594, 3.708, -15.672], [-3.925, 10.61, -15.657], [-7.644, 6.527, -15.642], [-1.619, 3.217, -14.002], [-6.598, 8.201, -13.875], [-3.881, 5.677, -13.66], [3.514, 5.604, -13.674], [0.2, 5.548, -13.624], [-2.021, 7.763, -13.415], [-2.266, 9.654, -11.336], [-4.559, 11.102, -11.342], [-4.515, 4.767, -11.232], [-2.252, 3.278, -11.233], [2.256, 3.258, -11.094], [0.078, 4.755, -11.049], [-2.263, 7.976, -9.043], [-2.232, 1.612, -9.018], [-4.546, 12.51, -9.014], [-6.742, 7.803, -8.988], [-4.426, 6.195, -8.968], [-0.003, 6.308, -8.891], [-4.494, 4.726, -6.741], [-2.264, 9.592, -6.735], [-4.525, 11.057, -6.77], [2.241, 3.241, -6.756], [0.009, 4.743, -6.734], [-2.236, 3.276, -6.728], [-4.501, 6.213, -4.5], [-2.25, 7.905, -4.5], [-4.501, 12.537, -4.5], [-6.751, 7.905, -4.5], [0.0, 6.213, -4.5], [2.25, 7.905, -4.5], [-4.501, 4.744, -2.25], [-2.25, 9.598, -2.25], [-4.501, 11.068, -2.25], [2.25, 3.273, -2.25], [0.0, 4.744, -2.25], [-2.25, 3.273, -2.25], [-4.501, 6.213, 0.0], [-2.25, 7.905, 0.0], [-4.501, 12.537, 0.0], [-6.751, 7.905, 0.0], [0.0, 6.213, 0.0], [2.25, 7.905, 0.0], [-4.501, 4.744, 2.25], [-2.25, 9.598, 2.25], [-4.501, 11.068, 2.25], [2.25, 3.273, 2.25], [0.0, 4.744, 2.25], [-2.25, 3.273, 2.25], [-4.501, 6.213, 4.5], [-2.25, 7.905, 4.5], [-4.501, 12.537, 4.5], [-6.751, 7.905, 4.5], [0.0, 6.213, 4.5], [2.25, 7.905, 4.5], [-4.504, 4.66, 6.692], [-2.289, 9.571, 6.778], [-4.511, 11.088, 6.73], [2.25, 3.266, 6.76], [-0.02, 4.683, 6.683], [-2.249, 3.123, 6.88], [-0.135, 0.211, 8.719], [-4.492, 6.242, 8.793], [0.212, 6.195, 8.874], [-2.192, 7.805, 8.989], [-6.701, 7.938, 9.063], [-2.336, 1.764, 9.32], [-0.196, 4.361, 10.758], [-4.47, 11.255, 10.926], [-2.406, 9.594, 11.067], [2.24, 3.563, 11.129], [-4.769, 4.87, 11.213], [-8.79, 6.372, 13.06], [-0.788, 5.096, 13.105], [-3.458, 3.744, 13.171], [-5.72, 6.284, 13.165], [1.559, 6.984, 13.337], [-2.403, 8.368, 13.764], [-6.143, 9.696, 13.998], [-7.335, 7.561, 14.989], [-0.541, 7.228, 15.245], [-4.493, 7.746, 15.238], [-1.171, 10.057, 15.377], [-1.853, 4.354, 15.41], [1.209, 5.024, 15.4], [3.315, 7.0, 15.406], [0.054, 2.864, 15.411], [-3.995, 5.458, 15.399], [-3.042, 2.259, 15.568], [-7.407, 5.287, 15.581], [2.987, 5.336, 17.223], [-2.675, 6.503, 17.166], [-0.535, 5.322, 17.236], [-1.536, 8.609, 17.265], [-5.557, 5.857, 17.257], [1.64, 3.084, 17.334], [-3.487, 10.133, 17.309], [-8.314, 6.691, 17.37], [1.208, 7.027, 17.378], [-5.213, 8.389, 17.351], [-3.753, 3.656, 17.39], [-1.144, 2.561, 17.463], [-3.599, 8.146, 19.239], [0.93, 5.001, 19.28], [-1.251, 10.077, 19.246], [3.222, 6.814, 19.321], [-6.437, 7.578, 19.287], [-1.837, 4.491, 19.233], [-7.668, 5.322, 19.226], [-3.114, 2.195, 19.296], [-4.048, 5.643, 19.186], [0.42, 2.457, 19.312], [-5.48, 10.326, 19.237], [-0.89, 7.224, 19.235], [-3.705, 3.582, 21.178], [-8.279, 6.728, 21.222], [-2.798, 6.336, 21.16], [1.733, 3.179, 21.272], [-5.124, 8.296, 21.201], [-0.556, 5.164, 21.194], [-1.599, 8.564, 21.136], [2.948, 5.396, 21.27], [-5.609, 5.745, 21.182], [-1.08, 2.598, 21.234], [-3.451, 10.226, 21.15], [1.077, 7.042, 21.222], [-3.628, 8.205, 23.081], [0.972, 5.037, 23.203], [-1.259, 9.963, 23.056], [3.231, 6.898, 23.204], [-6.429, 7.519, 23.172], [-1.791, 4.503, 23.124], [-7.644, 5.354, 23.102], [-3.162, 2.144, 23.133], [-4.082, 5.575, 23.063], [0.431, 2.496, 23.245], [-5.376, 10.385, 23.194], [-0.978, 7.168, 23.091]]}, "structure_relaxed_in_r2scan": {"lattice_angstrom": [[4.501, 6.324, 0.0], [-9.002, 6.324, 0.0], [1.339, 0.881, 42.707]], "species": ["Ir", "Ir", "Ir", "Ir", "Ir", "Ir", "Si", "Si", "Ir", "Ir", "Si", "Si", "Si", "Si", "Si", "Ir", "Ir", "Ir", "Ir", "Ir", "Si", "Ir", "Te", "Te", "Cd", "Cd", "Cd", "Te", "Cd", "Se", "Se", "Cd", "Cd", "Se", "Te", "Te", "Cd", "Te", "Cd", "Cd", "Se", "Cd", "Se", "Cd", "Se", "Cd", "Cd", "Te", "Cd", "Te", "Cd", "Te", "Se", "Cd", "Se", "Cd", "Se", "Cd", "Cd", "Te", "Cd", "Te", "Cd", "Te", "Se", "Cd", "Se", "Cd", "Se", "Cd", "Cd", "Te", "Cd", "Te", "Cd", "Te", "Se", "Cd", "Se", "Cd", "Se", "Cd", "Cd", "Cd", "Cd", "Te", "Te", "Te", "Se", "Se", "Cd", "Cd", "Se", "Cd", "Cd", "Cd", "Cd", "Te", "Te", "Te", "Ir", "Ir", "Ir", "Ir", "Ir", "Ir", "Ir", "Si", "Si", "Si", "Si", "Si", "Ir", "Si", "Si", "Ir", "Ir", "Ir", "Ir", "Ir", "Si", "Ir", "Ir", "Ir", "Ir", "Ir", "Ir", "Ir", "Ir", "Si", "Si", "Si", "Si", "Ir", "Ir", "Ir", "Ir", "Ir", "Ir", "Si", "Si", "Si", "Si", "Ir", "Ir", "Ir", "Ir", "Ir", "Ir", "Ir", "Ir", "Ir", "Ir", "Si", "Si", "Si", "Si", "Ir", "Ir"], "cartesian_positions_angstrom": [[-0.557, 9.059, -17.798], [-4.598, 9.299, -17.733], [-4.148, 5.496, -17.723], [-2.424, 11.103, -17.672], [-0.451, 6.212, -17.591], [0.521, 2.258, -17.539], [-6.378, 7.497, -17.604], [-2.838, 7.574, -17.602], [-2.385, 1.892, -17.552], [3.856, 5.786, -17.536], [1.357, 4.568, -17.505], [-2.021, 4.366, -17.506], [0.125, 7.844, -15.814], [-0.817, 1.287, -15.734], [-5.54, 5.038, -15.757], [-4.875, 7.394, -15.739], [-2.317, 8.929, -15.737], [1.756, 6.198, -15.726], [-6.245, 9.952, -15.72], [-3.546, 3.728, -15.701], [-4.001, 10.616, -15.679], [-7.639, 6.518, -15.658], [-1.604, 3.253, -13.999], [-6.603, 8.157, -13.872], [-3.916, 5.629, -13.635], [3.449, 5.577, -13.693], [0.16, 5.591, -13.667], [-2.08, 7.732, -13.389], [-2.299, 9.632, -11.337], [-4.555, 11.116, -11.34], [-4.523, 4.712, -11.192], [-2.21, 3.314, -11.225], [2.285, 3.29, -11.036], [0.109, 4.769, -11.048], [-2.262, 7.952, -9.035], [-2.223, 1.614, -9.021], [-4.551, 12.495, -9.009], [-6.738, 7.781, -8.975], [-4.423, 6.166, -8.964], [0.008, 6.294, -8.889], [-4.493, 4.718, -6.726], [-2.26, 9.589, -6.749], [-4.521, 11.051, -6.762], [2.242, 3.242, -6.765], [0.016, 4.741, -6.724], [-2.23, 3.279, -6.737], [-4.501, 6.213, -4.5], [-2.25, 7.905, -4.5], [-4.501, 12.537, -4.5], [-6.751, 7.905, -4.5], [0.0, 6.213, -4.5], [2.25, 7.905, -4.5], [-4.501, 4.744, -2.25], [-2.25, 9.598, -2.25], [-4.501, 11.068, -2.25], [2.25, 3.273, -2.25], [0.0, 4.744, -2.25], [-2.25, 3.273, -2.25], [-4.501, 6.213, 0.0], [-2.25, 7.905, 0.0], [-4.501, 12.537, 0.0], [-6.751, 7.905, 0.0], [0.0, 6.213, 0.0], [2.25, 7.905, 0.0], [-4.501, 4.744, 2.25], [-2.25, 9.598, 2.25], [-4.501, 11.068, 2.25], [2.25, 3.273, 2.25], [0.0, 4.744, 2.25], [-2.25, 3.273, 2.25], [-4.501, 6.213, 4.5], [-2.25, 7.905, 4.5], [-4.501, 12.537, 4.5], [-6.751, 7.905, 4.5], [0.0, 6.213, 4.5], [2.25, 7.905, 4.5], [-4.499, 4.673, 6.684], [-2.279, 9.59, 6.77], [-4.499, 11.096, 6.722], [2.25, 3.297, 6.755], [-0.025, 4.694, 6.679], [-2.247, 3.139, 6.879], [-0.11, 0.215, 8.718], [-4.492, 6.252, 8.782], [0.21, 6.19, 8.886], [-2.188, 7.817, 8.966], [-6.688, 7.972, 9.053], [-2.33, 1.758, 9.289], [-0.207, 4.37, 10.782], [-4.476, 11.285, 10.926], [-2.4, 9.632, 11.039], [2.235, 3.589, 11.146], [-4.77, 4.904, 11.184], [-8.73, 6.405, 13.076], [-0.845, 5.131, 13.129], [-3.493, 3.745, 13.169], [-5.694, 6.274, 13.216], [1.575, 6.944, 13.371], [-2.348, 8.334, 13.724], [-6.04, 9.647, 13.986], [-7.294, 7.593, 15.035], [-0.522, 7.117, 15.23], [-4.41, 7.778, 15.27], [-1.161, 10.028, 15.346], [-1.953, 4.341, 15.417], [1.396, 4.981, 15.416], [3.336, 7.068, 15.397], [0.071, 2.935, 15.406], [-4.029, 5.477, 15.391], [-3.077, 2.221, 15.58], [-7.32, 5.306, 15.606], [3.012, 5.365, 17.231], [-2.633, 6.457, 17.165], [-0.515, 5.232, 17.214], [-1.552, 8.59, 17.267], [-5.534, 5.877, 17.281], [1.626, 3.036, 17.358], [-3.451, 10.111, 17.283], [-8.338, 6.66, 17.368], [1.212, 6.963, 17.377], [-5.221, 8.404, 17.372], [-3.794, 3.579, 17.402], [-1.143, 2.638, 17.433], [-3.599, 8.115, 19.205], [0.885, 4.934, 19.284], [-1.274, 10.104, 19.255], [3.23, 6.885, 19.339], [-6.472, 7.544, 19.311], [-1.932, 4.487, 19.229], [-7.659, 5.317, 19.24], [-3.08, 2.177, 19.311], [-4.055, 5.621, 19.222], [0.419, 2.407, 19.332], [-5.454, 10.356, 19.161], [-0.854, 7.232, 19.226], [-3.745, 3.545, 21.194], [-8.314, 6.69, 21.242], [-2.752, 6.375, 21.157], [1.792, 3.2, 21.284], [-5.123, 8.303, 21.196], [-0.596, 5.177, 21.19], [-1.605, 8.574, 21.13], [2.931, 5.394, 21.256], [-5.587, 5.772, 21.195], [-1.058, 2.641, 21.237], [-3.468, 10.173, 21.149], [1.066, 6.973, 21.226], [-3.648, 8.169, 23.103], [0.934, 4.961, 23.266], [-1.254, 9.998, 23.064], [3.211, 6.903, 23.204], [-6.447, 7.503, 23.188], [-1.868, 4.483, 23.119], [-7.595, 5.328, 23.099], [-3.127, 2.156, 23.121], [-4.064, 5.582, 23.075], [0.447, 2.414, 23.232], [-5.354, 10.405, 23.199], [-0.953, 7.206, 23.102]]}}], "notes_on_the_results": {"notes": ["at electron barriers under 0.14 eV the Fermi level is inside r²SCAN's own conduction band, whose electrons may hold the barrier up", "the search could add or remove atoms at the chemical potentials given, as if from a reservoir, and the interface energy includes what that gained; had the two crystals been their only source, with pure elements left over or the alloy's proportions shifted, the same cells would give 1.44 J/m², or less if those elements reacted in turn"]}, "run_times": ["structure search with the learned potential PET-MAD, 2 runs (159 to 181 atoms): 1,089 to 1,136 s each on 16 vCPUs (AMD EPYC).", "r²SCAN relaxation in our DFT code, 2 runs (159 to 181 atoms): 519 to 584 s each on 16 vCPUs (AMD EPYC, Intel Xeon).", "r²SCAN single point in our DFT code (181 atoms): 527 s on 60 vCPUs (AMD EPYC).", "r²SCAN single point in our DFT code (159 atoms): 322 s on 16 vCPUs (AMD EPYC)."]}